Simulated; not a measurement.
{"formula": "Gd2W2O9", "space_group": "P2_1/c", "property": "magnetic ground state among collinear orders", "method": {"name": "r²SCAN", "program": "dft", "known_error": "On compounds whose moments are Gd's in our tests, it told rightly whether a magnet has a net moment or is an antiferromagnet in 74 of 88, and gave a net moment to 14 of the 68 antiferromagnets. Its competing phases and elements may have used one too. Put on one zero, their energies agreed within 0.13 meV per atom in nine of ten, but about one magnetic run in fifty ended in another state."}, "notes": ["The moments are spins alone, and a site's is that within a sphere whose radius is about 0.4 of its atom's shortest bond.", "A label such as Gd1 counts that element's sites, in the structure's order.", "The values with spin–orbit coupling rest on a further run, with no atom moved and the spins started along c. All the others leave it out.", "In a wide-gap oxide of Ti, V, Nb, Ta, Mo or W, the gap in r²SCAN is typically 0 to 15% below the measured edge of absorption, by our tests."], "caution": "Some of these results are doubtful; see the notes after them.", "structure": {"cell": {"a": 7.579, "b": 9.726, "c": 9.19, "beta": 107.8}, "sites": [["Gd", "4e", 0.2107, 0.0474, 0.43], ["Gd", "4e", 0.2723, 0.0574, 0.8429], ["W", "4e", 0.0765, 0.7231, 0.4633], ["W", "4e", 0.4336, 0.7551, 0.7657], ["O", "4e", 0.0037, 0.0933, 0.1806], ["O", "4e", 0.0538, 0.1047, 0.6075], ["O", "4e", 0.0919, 0.2062, 0.931], ["O", "4e", 0.2366, 0.6341, 0.1439], ["O", "4e", 0.2455, 0.6848, 0.8643], ["O", "4e", 0.273, 0.6208, 0.5801], ["O", "4e", 0.3955, 0.2136, 0.3362], ["O", "4e", 0.4433, 0.0927, 0.6553], ["O", "4e", 0.489, 0.1153, 0.0909]], "relaxed_in": "r²SCAN", "starting_structure": "a calculated one from the Materials Project"}, "values": {"magnetic_order": "antiferromagnetic", "kind_of_order_is_decided_in_this_method": false, "net_moment_μB_per_formula_unit": 0.0, "site_moments_μB": {"Gd1": [6.87, -6.87], "Gd2": [6.87, -6.87]}, "with_spin_orbit": {"sizes_of_spin_moments_μB": {"Gd": 6.84}}, "without_it_on_the_same_k_points": {"sizes_of_spin_moments_μB": {"Gd": 6.87}}, "list_of_orders": [{"order": "spins opposed in all of the Gd1–Gd2 pairs at 3.68 Å, all at 3.89 Å, all of the Gd2–Gd2 pairs at 3.92 Å and none of the Gd1–Gd2 pairs at 3.98 Å", "energy_meV_per_magnetic_atom": -0.7}, {"order": "spins opposed in all of the Gd1–Gd2 pairs at 3.68 Å, all at 3.89 Å, all of the Gd2–Gd2 pairs at 3.92 Å and all of the Gd1–Gd2 pairs at 3.98 Å", "energy_meV_per_magnetic_atom": -0.6}, {"order": "the ground state's order (spins opposed in all of the Gd1–Gd2 pairs at 3.68 Å, all at 3.89 Å, none of the Gd2–Gd2 pairs at 3.92 Å and none of the Gd1–Gd2 pairs at 3.98 Å)", "energy_meV_per_magnetic_atom": -0.6}, {"order": "parallel spins", "energy_meV_per_magnetic_atom": 0}]}, "ground_state": {"method": "r²SCAN", "program": "dft", "energy_above_hull_meV_per_atom": 0}, "notes_on_the_results": {"notes": ["By their coarse meshes of k-points, the list's energies can be several meV off.", "The lowest orders that were compared lie within 1 meV per magnetic atom of each other, so in this method the crystal would order only below about 10 K, if at all, unless other pairs of spins couple more strongly.", "Learned potentials relaxed some other structures of this formula and put them higher, and DFT didn't calculate them, so one may still be lower.", "The magnetic order is undecided, since the lowest states are too close to rank with confidence. One of them has a net moment of 3.5 μB per formula unit, and the values are for another. Spins are opposed in all of the Gd1–Gd2 pairs at 3.68 Å and in all at 3.89 Å. The spins form (101) layers 1.2 Å apart, two up and two down.", "This is the lowest state found from 52 collinear starts. The list's distances and energies, per Gd, are from rougher runs with fewer k-points, on the structure relaxed from parallel spins. With the full k-points, and relaxed only where that promised a gain, this state lies 0.6 meV per Gd below parallel spins. Relaxing this order promised next to no gain, so its structure is the one to which the parallel start relaxed. The order that is lowest in the list has no final run to set against this one, so the pattern of the opposed spins is in doubt. The list leaves out further states, from −0.5 up."]}}